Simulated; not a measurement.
{"molecule": "Me2S", "what": "The cross section and rate for the ionisation of dimethyl sulfide by electrons, with its polarisability, in the gas", "formula": "C2H6S", "smiles": "CSC", "about": "Each species is calculated as one molecule in vacuum, in its lowest form found. Molecules are chosen to fill series, and some have never been made.", "series": ["The ions of sulfides and their oxides, in the gas"], "method": {"structure": "The lowest form found of the neutral, a singlet, from starts that the learned potential OrbMol-v2 proposed. It was relaxed in ωB97X-D3(BJ), in PySCF.", "cross_section": "The binary-encounter-Bethe (BEB) model of Kim and Rudd (Phys. Rev. A 50, 3954), a formula with no fitted constant, on the binding and kinetic energies of Hartree–Fock orbitals from PySCF 2.15.1. Those are in def2-TZVP. The level with the largest share (96%) of the orbital that ωB97X-D3(BJ)'s ion lacks is moved to ωB97M-V's vertical ionisation energy, as is any that lies above that, and the others keep Hartree–Fock's energies, which are often too deep. The rates depend strongly on those levels, so they're rougher than the peak. It's the total over all the ions that a collision gives, but leaves out excitation followed by autoionisation. Orbitals of like energies are listed together. Atoms beyond Ne have that basis uncontracted, and SBKJC core potentials, after Huo and Kim (Chem. Phys. Lett. 319, 576). Ionisation from those cores is left out.", "on_G₀W₀'s_levels": "The same sum, on ωB97X-D3(BJ)'s orbitals in that basis, with their binding energies from PySCF's G₀W₀ (density-fitted, by analytic continuation), and with no level moved. Each estimates a band of the photoelectron spectrum, without spin–orbit coupling, though beyond about 20 eV a real band often breaks up into satellites. Levels that DFT puts deeper than 40 eV only keep DFT's energies, and are marked so. A level's make-up is Löwdin's, in the free atoms' orbitals.", "dipole_and_polarisability": "ωB97M-V without its VV10 term, in PySCF, with all electrons in x2c-TZVPPall and diffuse functions. The polarisability is the electronic part alone, from the dipole in small static fields."}, "checks_against_measurements": ["On 13 measured peak cross sections of main-group molecules (etchants, CO2 and halides of Si, Ga, Ge and Sn), BEB on Hartree–Fock's levels is off by a mean of 1.54 Å² (20.6%), and it misses the limits that were set beforehand (20% in values, 50% in their differences, and 85% of those with the right sign). Its mean signed error is -9.8%, and its largest is 3.71 Å². Its differences between related molecules are 38% off, and 10 of the 11 that are clearly not zero have the right sign. On those 13, BEB on G₀W₀'s levels is off by 22.7%, and misses the limits too. On 7 more (alcohols, oxides of nitrogen and C2H2), which are too few to judge, the two are off by 12.5% and 20.6%, or 16.1% and 19.5% with a rough value for SiMe4.", "The rates, and the cross sections away from the peak, aren't checked.", "On 240 measured photoelectron bands up to 20 eV, of 50 small closed-shell molecules with no metal (matched in order), G₀W₀ is off by a mean of 0.24 eV (1.6%) and at most 1.0 eV, which passes the limit of 3% that was set beforehand. On 58 measured first bands of closed shells, many with heavy atoms, G₀W₀ is off by a mean of 0.15 eV (1.3%) and at most 0.5 eV, which passes the limit of 3% that was set beforehand. Radicals' aren't checked.", "On 16 measured polarisabilities (of hydrides, halides, three metallocenes and OsO4), ωB97M-V is off by a mean of 0.31 Å³ (3.6%), which passes the limit of 6% that was set beforehand, as do its trends. It had no case like this one, so this counts as unchecked."], "vertical_ionisation_energy_eV": {"ωB97M-V": 8.67, "PBE0-D3(BJ)": 8.55, "r²SCAN-D4": 8.48, "B2GP-PLYP-D3(BJ)": 8.62, "CCSD(T)": 8.74}, "Hartree–Fock_orbitals_[binding_eV,kinetic_eV,electrons]": [[9.1, 21.2, 2, "moved to the ionisation energy"], [11.8, 24.3, 2], [13.5, 29.2, 2], [15.3, 27.2, 2], [15.7, 26.2, 2], [16.4, 23.9, 4], [21.9, 24.2, 2], [25.9, 34.1, 2], [28.9, 23.0, 2], [306.1, 435.9, 4]], "BEB_cross_section_Å²": {"10 eV": 0.319, "12 eV": 0.805, "15 eV": 1.79, "20 eV": 3.92, "30 eV": 6.98, "50 eV": 9.37, "70 eV": 9.73, "100 eV": 9.29, "200 eV": 7.15, "500 eV": 4.09, "1000 eV": 2.45}, "its_peak": {"eV": 68, "Å²": 9.73}, "BEB_rate_coefficient_for_Maxwellian_electrons_m³_per_s": {"kT = 2 eV": {"value": 4.2e-16, "with_the_methods'_highest_and_lowest_ionisation_energies": [4e-16, 4.7e-16]}, "kT = 3 eV": {"value": 2.7e-15, "with_the_methods'_highest_and_lowest_ionisation_energies": [2.6e-15, 2.9e-15]}, "kT = 5 eV": {"value": 1.5e-14, "with_the_methods'_highest_and_lowest_ionisation_energies": [1.5e-14, 1.6e-14]}, "kT = 10 eV": {"value": 7.2e-14, "with_the_methods'_highest_and_lowest_ionisation_energies": [7.2e-14, 7.4e-14]}}, "on_G₀W₀'s_levels": {"G₀W₀_levels_[binding_eV,kinetic_eV,electrons,make-up]": [[8.8, 21.6, 2, "88% S 3p"], [11.4, 25.0, 2, "56% S 3p, 20% C 2p"], [12.9, 29.9, 2, "55% C 2p, 22% S 3p"], [14.5, 27.7, 2, "60% C 2p, 37% H 1s"], [14.9, 26.5, 2, "56% C 2p, 27% H 1s"], [15.4, 24.1, 4, "57% C 2p, 30% H 1s"], [19.6, 25.3, 2, "33% S 3s, 25% C 2p"], [23.0, 35.0, 2, "52% C 2s, 36% H 1s"], [25.1, 22.9, 2, "35% C 2s, 34% S 3s"], [280.1, 435.5, 4, "99% C 1s", "DFT's"]], "BEB_cross_section_Å²": {"10 eV": 0.275, "12 eV": 0.785, "15 eV": 1.86, "20 eV": 4.29, "30 eV": 7.67, "50 eV": 10.2, "70 eV": 10.5, "100 eV": 9.97, "200 eV": 7.63, "500 eV": 4.35, "1000 eV": 2.6}, "its_peak": {"eV": 67, "Å²": 10.5}, "BEB_rate_coefficient_for_Maxwellian_electrons_m³_per_s": {"kT = 2 eV": 4.1e-16, "kT = 3 eV": 2.8e-15, "kT = 5 eV": 1.6e-14, "kT = 10 eV": 7.9e-14}, "agreement": "Its first level, at 8.79 eV, is 1% above ωB97M-V's vertical ionisation energy. Its peak is 8% above that on Hartree–Fock's levels, and its rate at kT = 3 eV is 3% above theirs."}, "in_ωB97M-V": {"dipole_moment_D": 1.55, "mean_polarisability_Å³": 7.37}, "atoms_in_ωB97X-D3(BJ)_Å": "C 0.000 0.000 0.000; S -1.380 0.390 1.084; C -2.725 0.247 -0.101; H 0.076 0.723 -0.814; H 0.910 0.049 0.599; H -0.096 -1.007 -0.411; H -2.781 -0.763 -0.511; H -2.610 0.967 -0.914; H -3.653 0.463 0.430", "run_times": ["ωB97X-D3(BJ) relaxations of a neutral species, with its vibrations, and its single points in four functionals and with spin–orbit coupling, and its ions at that structure, its Hartree–Fock orbitals and its dipole in small fields, in PySCF (9 atoms): 157 s on 4 vCPUs (AMD EPYC).", "ωB97X-D3(BJ) single points of a neutral and its cation, with the neutral's Hartree–Fock orbitals and G0W0 levels, in PySCF (9 atoms): 31 s on 4 vCPUs (AMD EPYC)."]}